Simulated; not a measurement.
{"formula": "LiFeAs", "space_group": "P4/nmm", "property": "magnetic moments under pressure", "method": {"name": "r²SCAN, from cells of slightly less and more volume with the shape and atoms relaxed, at 0 K", "program": "dft", "known_error": "In our tests of r²SCAN on three strongly magnetic metals, the net moment's fall with pressure was within 12% of the measured one in two of them, but three times too small in YFe₂, and in 29 crystals whose d ln m/d ln V was 1 or more, another meta-GGA found no magnetic order in half, and typically differed by a factor of two in the rest."}, "notes": ["The remaining notes are on the crystal's structure and ground state.", "In square sheets of Fe in tetrahedra, r²SCAN gives moments that are too large, and often a gap. Real crystals with such sheets are mostly metals, with smaller moments or, as in FeSe and LiFeAs, no magnetic order.", "r²SCAN can give a metal moments that are too large, or that the real one lacks, and can choose the wrong order."], "caution": "The crystal's structure or ground state is in some doubt; see the notes after the results.", "structure": {"origin_choice": 2, "cell": {"a": 3.864, "c": 6.322}, "sites": [["Li", "2c", 0.25, 0.25, 0.3425], ["Fe", "2a", 0.75, 0.25, 0], ["As", "2c", 0.25, 0.25, 0.7628]], "relaxed_in": "r²SCAN", "starting_structure": "a measured one from the Crystallography Open Database"}, "values": {"log_moment_slope_with_log_volume": 0.48, "hydrostatic_bulk_modulus_GPa": 50.6}, "measured": ["The measured bulk modulus is 57.3 GPa, by x-ray diffraction under pressure, on a powder (Mito et al., Journal of the American Chemical Society, 2009).", "A bulk modulus that is fitted to volumes under pressure depends on how fast the fit lets it rise with pressure, and can be off by several per cent. At room temperature it also tends to lie below its value at 0 K."], "ground_state": {"method": "r²SCAN", "program": "dft", "energy_above_hull_meV_per_atom": 0, "magnetic_order": "antiferromagnetic"}, "notes_on_the_results": {"notes": ["With 2% less and more volume (steps of 0.02 in ln V), and the shape and atoms relaxed, in the same magnetic order, the pressure changes by +1.05 and −0.98 GPa, which is a bulk modulus of 50.6 GPa. Each 1% of volume changes a by 0.33% and c by 0.34%.", "The integral of the spin density's size, which is 1.05 μB per atom, changes by −0.99% when squeezed and by +0.93% when stretched, so d ln m/d ln V is 0.48.", "The remaining notes are on the crystal's structure and ground state.", "Its volume ends 5% larger than in the measured structure from which it began, which is beyond the usual error.", "Learned potentials relaxed some other structures of this formula and put them higher, and DFT didn't calculate them, so one may still be lower.", "In its magnetic order, a distortion strains the crystal by up to 2.1%, which is averaged out in the structure that is given."]}, "run_times": {"this_property": ["r²SCAN relaxation in a fixed cell, 6 runs (12 atoms, 480 k-points, spin-polarised): from 13 s (1 step) to 26 s (3 steps) on 16 vCPUs (AMD EPYC), summing to 2.1 min."]}}